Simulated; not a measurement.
{"formula": "TiN", "space_group": "Fm-3m", "property": "the optical frequencies, with the atoms that move in each", "method": {"name": "lattice dynamics at Γ, starting from the crystal as relaxed in SCAN", "program": "VASP 6.6.1", "run_in": "SCAN", "as_run": ["VASP calculated the vibrations at Γ from displacements in SCAN, for the relaxed crystal."], "in_general": "The harmonic frequencies at the zone centre of the primitive cell are calculated in the ground state's own method and magnetic order, for a metal or an insulator. They leave out the longitudinal shift, anharmonicity and the rest of the zone, so they can't show that a crystal is stable. Against 15 or more crystals' measurements, r²SCAN's and HSE06's highest frequency was typically 2 or 3% off, more if soft. Our DFT code gives the force constants, or VASP the forces on displaced atoms, from which our own scripts take them. The scripts impose the crystal's symmetry and the acoustic sum rule, and find the modes."}, "notes": ["VASP calculated the vibrations at Γ from displacements in SCAN, for the relaxed crystal."], "values": {"lowest_optical_vibration_at_Γ_in_cm⁻¹": 531, "highest_vibration_at_Γ_without_the_longitudinal_shift_in_cm⁻¹": 531}, "structure": {"cell": {"a": 4.225}, "sites": [["Ti", "4a", 0, 0, 0], ["N", "4b", 0.5, 0.5, 0.5]], "relaxed_in": "SCAN", "starting_structure": "a measured one from the Crystallography Open Database"}, "notes_on_the_results": {"notes": ["Optical vibrations at Γ in cm⁻¹: 531 (×3). Its kinetic energy is 77% N and 23% Ti.", "Each element's frequency in cm⁻¹, if one of its atoms moved in every primitive cell, all in step, with the other atoms held, as a root mean square over sites and directions: Ti 253 and N 467. That leaves out the forces between an atom and its own copies, the nearest 3.0 Å away, so an atom that moved alone could be far faster. The root mean square of all the frequencies at Γ, with the three acoustic ones as zero, is 375 cm⁻¹."]}, "run_times": {"this_calculation": ["VASP, SCAN forces in one displaced cell for Γ phonons, 4 runs (2 atoms, 22×22×22 k-mesh): 68 to 73 s each on 16 vCPUs, summing to 4.7 min."]}}